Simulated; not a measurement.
{"formula": "Ti2Fe2RhIrAl2", "space_group": "P-4m2", "property": "elastic stiffness", "method": {"name": "r²SCAN, from the stresses under strains of about 1% with the atoms relaxed, at 0 K", "program": "dft", "known_error": "In our tests of r²SCAN on semiconductors and insulators without moments, the bulk modulus was typically 6% from the measured one (167 crystals), and the shear modulus 4%, mostly too high (57). The strained cells have tetrahedra with Blöchl's correction."}, "notes": ["The constants are the independent ones, in Voigt's notation, with x along a and y in the plane of a and b.", "The first three moduli are a polycrystal's, as Hill's means of Reuss's and Voigt's bounds, and they give the sound speeds and the Debye temperature. The hydrostatic bulk modulus is a single crystal's, in the limit of zero pressure. The minimum conductivity is Cahill's estimate of what vibrations alone would carry in the same solid fully disordered, at high temperature, and isn't the crystal's.", "An elastically stable crystal can still have unstable vibrations.", "The values leave out spin–orbit coupling.", "The remaining notes are on the crystal's structure and ground state.", "In an intermetallic compound, boride, carbide or silicide of a transition metal, the gap in r²SCAN can be too wide as well as too narrow."], "values": {"bulk_modulus_GPa": 221, "shear_modulus_GPa": 140, "young_modulus_GPa": 346, "poisson_ratio": 0.24, "elastically_stable": true, "elastic_constants_GPa": {"C11": 408, "C12": 125, "C13": 130, "C33": 404, "C44": 141, "C66": 137}, "density_g_per_cm3": 8.84, "hydrostatic_bulk_modulus_GPa": 221, "bulk_modulus_bounds_GPa": [221, 221], "shear_modulus_bounds_GPa": [140, 140], "universal_anisotropy_index": 0.0, "bulk_over_shear_modulus": 1.58, "young_moduli_along_x_y_z_GPa": [347, 347, 341], "linear_compressibilities_along_x_y_z_per_TPa": [1.51, 1.51, 1.51], "longitudinal_sound_speed_km_per_s": 6.79, "transverse_sound_speed_km_per_s": 3.97, "mean_sound_speed_km_per_s": 4.41, "debye_temperature_K": 557, "minimum_lattice_thermal_conductivity_W_per_m_K": 1.5}, "structure": {"cell": {"a": 4.197, "c": 5.935}, "sites": [["Ti", "2g", 0, 0.5, 0.249], ["Fe", "1a", 0, 0, 0], ["Fe", "1c", 0.5, 0.5, 0.5], ["Rh", "1b", 0.5, 0.5, 0], ["Ir", "1d", 0, 0, 0.5], ["Al", "2g", 0, 0.5, 0.7508]], "relaxed_in": "r²SCAN", "starting_structure": "a calculated one from the Open Quantum Materials Database"}, "ground_state": {"method": "r²SCAN", "program": "dft", "energy_above_hull_meV_per_atom": 0, "magnetic_order": "none"}, "run_times": {"this_property": ["r²SCAN relaxation in a fixed cell for the elastic constants, 4 runs (8 atoms, 3,072 k-points): from 25 s (2 steps) to 55 s (4 steps) on 16 vCPUs (AMD EPYC), summing to 2.7 min."]}}